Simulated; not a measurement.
{"formula": "PbMoO4", "space_group": "I4_1/a", "property": "the elastic constants, and the bulk, shear and Young's moduli, in HSE06+D3", "method": {"name": "small strains in HSE06, starting from the crystal as relaxed in HSE06+D3", "program": "dft", "run_in": "HSE06+D3", "as_run": ["The DFT code strained the relaxed crystal in HSE06+D3. Its stresses are corrected for a coarse k-mesh by runs of r²SCAN+rVV10."], "in_general": "The crystal is relaxed in HSE06, with D3 dispersion if its ground state is in HSE06+D3 or has layers, chains or molecules, and strained slightly along each independent direction, in its magnetic order. Each cell's atoms are relaxed on a coarse k-mesh, and r²SCAN's change of stress on a fine one corrects for that, except in magnetic, correlated or nearly gapless insulators. The moduli are Hill's means at 0 K. The DFT code relaxes the crystal and each strained cell's atoms, and gives the stresses. Our own scripts combine them and fit the constants."}, "notes": ["The DFT code strained the relaxed crystal in HSE06+D3. Its stresses are corrected for a coarse k-mesh by runs of r²SCAN+rVV10."], "caution": "Some of these results are doubtful; see the notes after them.", "structure": {"origin_choice": 2, "cell": {"a": 5.41, "c": 11.978}, "sites": [["Pb", "4a", 0, 0.25, 0.125], ["Mo", "4b", 0, 0.25, 0.625], ["O", "16f", 0.1383, 0.0168, 0.7061]], "relaxed_in": "HSE06+D3", "starting_structure": "a measured one from the Crystallography Open Database"}, "values": {"bulk_modulus_in_HSE06+D3_in_GPa": 74, "shear_modulus_in_HSE06+D3_in_GPa": 28, "Young's_modulus_in_HSE06+D3_in_GPa": 73}, "notes_on_the_results": {"notes": ["Elastic constants in GPa (atoms relaxed under strains of about 1%, x along a and y in the plane of a and b): C₁₁ = 114, C₁₂ = 70.5, C₁₃ = 51.9, C₃₃ = 97.7, C₄₄ = 28.9, C₆₆ = 41.4, C₁₆ = −15.5.", "A polycrystal, by Hill's mean: bulk modulus 74.2 GPa, shear modulus 27.5 GPa, Young's modulus 73.5 GPa, Poisson's ratio 0.33.", "Held at the hybrid's lattice and not its own, and with its atoms relaxed, r²SCAN+rVV10 gives a bulk modulus of 82.4 GPa and a shear modulus of 28.4 GPa."], "on_the_method": {"caveats": ["D3's coefficients change steeply with this crystal's size, which may have given it a false cell, energy, modulus or magnetic order."]}}, "run_times": {"this_calculation": ["r²SCAN+rVV10 relaxation in a fixed cell for the elastic constants, 5 runs (12 atoms, 128 k-points): from 21 s (5 steps) to 4.0 min (7 steps) on 16 vCPUs (Intel Xeon), summing to 7.0 min.", "HSE06+D3 relaxation in a fixed cell for the elastic constants, 4 runs (12 atoms, 16 k-points): from 52 s (4 steps) to 2.3 min (8 steps) on 16 vCPUs (Intel Xeon), summing to 6.1 min.", "r²SCAN+rVV10 single point for the elastic constants, 6 runs (12 atoms): from 6 s (16 k-points) to 23 s (128 k-points) on 4 vCPUs (Intel Xeon), summing to 84 s.", "r²SCAN+rVV10 single point for the elastic constants, 2 runs (12 atoms, 128 k-points): 10 to 11 s each on 16 vCPUs (AMD EPYC).", "Together these used 3.7 vCPU-hours."]}}